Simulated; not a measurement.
{"formula": "Mg7Si4O14(OH)2", "space_group": "C2", "property": "relaxed structure and ground state", "method": {"name": "B3LYP", "program": "dft", "in_general": "The crystal is relaxed with density functional theory in a plane-wave PAW code, using B3LYP, a hybrid functional that was fitted to molecules, with a fifth of exact exchange, with spin. DFT starts from a learned potential's guess (PET-MAD or PET-OMat) where that lies near the starting structure, and from the starting structure too where the guess goes far. A few collinear magnetic orders are tried wherever a moment survives, and the relaxation keeps the starting symmetry unless such an order lowers it. All this is at 0 K, for perfectly ordered crystals, without zero-point energy, spin–orbit coupling, a Hubbard U or long-range dispersion forces. Here r²SCAN relaxes each crystal first and searches its magnetic orders. B3LYP then relaxes it again on a coarser k-mesh, and its energy is corrected to the usual mesh by the change that r²SCAN shows between the two. In HSE06, where we tested it, that leaves an error of about 2 meV per atom in an insulator, and up to 20 in a metal. Where both functionals give a crystal no moments and a gap of over 0.15 eV, and r²SCAN shows that the coarser mesh displaces its structure, that is corrected in the same way.", "caveats": ["Real hydrous wadsleyite has its Mg vacancies mostly on one site, at random, with H on the O beside them. This is an ordered model of it."]}, "structure": {"cell": {"a": 10.265, "b": 11.673, "c": 5.697, "beta": 126.32}, "sites": [["Mg", "2a", 0, 0, 0], ["Mg", "2a", 0, 0.2709, 0], ["Mg", "2b", 0, -0.0086, 0.5], ["Mg", "4c", 0.2207, 0.6356, 0.9802], ["Mg", "4c", 0.2254, 0.3796, -0.0549], ["H", "4c", 0.0646, 0.1681, 0.4068], ["Si", "4c", 0.1375, 0.507, 0.3823], ["Si", "4c", 0.1351, 0.7622, 0.3899], ["O", "4c", 0.0112, 0.4028, 0.2509], ["O", "4c", 0.0068, 0.8696, 0.2562], ["O", "4c", 0.0197, 0.1286, 0.7704], ["O", "4c", 0.0365, 0.6343, 0.2898], ["O", "4c", 0.2485, 0.5089, 0.26], ["O", "4c", 0.2505, 0.5094, 0.7422], ["O", "4c", 0.2402, 0.7558, 0.2626], ["O", "4c", 0.2483, 0.7611, 0.7495]], "relaxed_in": "B3LYP", "starting_structure": "a guess, made by putting two H in place of one Mg in eight in wadsleyite from the Crystallography Open Database", "before_relaxation": {"space_group": "C2", "cell": {"a": 10.033, "b": 11.438, "c": 5.7, "beta": 124.62}, "sites": [["Mg", "2a", 0, 0, 0], ["Mg", "2a", 0, 0.245, 0], ["Mg", "2b", 0, 0, 0.5], ["Mg", "4c", 0.2203, 0.6225, 0.9703], ["Mg", "4c", 0.25, 0.3725, 0], ["H", "4c", 0.0591, 0.1629, 0.3849], ["Si", "4c", 0.1331, 0.4923, 0.3831], ["Si", "4c", 0.1331, 0.7527, 0.3831], ["O", "4c", 0.0054, 0.3827, 0.2554], ["O", "4c", 0.0054, 0.8623, 0.2554], ["O", "4c", 0.0331, 0.1225, 0.7831], ["O", "4c", 0.0331, 0.6225, 0.2831], ["O", "4c", 0.2425, 0.4951, 0.2538], ["O", "4c", 0.2425, 0.4951, 0.7312], ["O", "4c", 0.2425, 0.7499, 0.2538], ["O", "4c", 0.2425, 0.7499, 0.7312]]}}, "values": {"volume_Å3_per_atom": 9.48, "density_g_per_cm3": 3.26, "formation_energy_eV_per_atom": -2.841, "band_gap_eV": 6.73, "least_direct_gap_eV": 6.73, "magnetic_order": "none"}, "notes_on_the_results": {"notes": ["Relaxed Mg₇Si₄O₁₄(OH)₂: space group C2, 29 atoms in the primitive cell, 9.48 Å³ per atom, 3.26 g/cm³", "Neighbours: Mg1 and Mg3 have 6 O at 2.02 to 2.15 Å [MgO₆ octahedron, angles 82 to 99°]. Mg2, Mg4 and Mg5 have 6 O at 2.00 to 2.33 Å [MgO₆ octahedron, uneven bonds, angles 79 to 110°]. H has 1 O at 0.97 Å, and faces 1 O at 2.04 Å (O–H···O 169°). Si1 and Si2 have 4 O at 1.60 to 1.71 Å [SiO₄ tetrahedron, angles 103 to 113°]. O1 and O7 have 1 Si at 1.60 to 1.62 Å and 2 Mg at 2.00 to 2.06 Å. O2, O5, O6 and O8 have 1 Si at 1.64 to 1.65 Å and 3 Mg at 2.01 to 2.33 Å. O3 has 1 H at 0.97 Å and 4 Mg (1 at 2.08, 2 at 2.15 and 1 at 2.20 Å). O4 has 2 Si at 1.70 and 1.71 Å (122° apart) and 1 Mg at 2.13 Å. The shortest Mg–Mg distance is 2.81 Å, Si–Si 2.98 Å and Mg–Si 3.14 Å.", "DFT ends in this structure both from the starting structure and from a learned potential's guess. Those two relaxations were in r²SCAN, from whose result B3LYP went on.", "Formation energy: −2.841 eV per atom, from hcp Mg (space group P6_3/mmc), H₂ molecules, Si (space group Fd-3m) and O₂ molecules.", "Magnetism: no moments.", "r²SCAN had relaxed the crystal to 9.30 Å³ per atom.", "Band gap (B3LYP): 6.73 eV, direct, at Γ. On this structure r²SCAN's gap is 5.24 eV, and direct."]}, "run_times": {"this_calculation": ["The learned potential PET-MAD, first guess at the structure, which DFT may not use (29 atoms): 25 s on 4 vCPUs (AMD EPYC).", "r²SCAN single point, 4 runs (29 atoms): from 9 s (36 k-points, spin-polarised) to 34 s (168 k-points) on 16 vCPUs, summing to 83 s.", "r²SCAN single point (29 atoms, 12 k-points): 10 s on 4 vCPUs (Intel Xeon).", "r²SCAN relaxation, 2 runs (29 atoms): 8 s (36 k-points, 4 steps) and 11 s (24 k-points, 6 steps) on 16 vCPUs (AMD EPYC).", "B3LYP relaxation (29 atoms, 12 k-points, 5 steps): 44 s on 16 vCPUs (AMD EPYC).", "r²SCAN single point with band energies, 2 runs (29 atoms, 36 k-points): 7 s (bands at 23 k-points) and 17 s (bands at 65 k-points) on 16 vCPUs (AMD EPYC).", "B3LYP single point with band energies (29 atoms, 24 k-points, bands at 1 k-point): 33 s on 16 vCPUs (AMD EPYC).", "Together these used 56 vCPU-minutes."]}}